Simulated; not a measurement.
{"formula": "AlH5C6OCl2", "space_group": "P-1", "property": "refractive index and optical absorption", "method": {"name": "r²SCAN+rVV10 by independent particles, moved to HSE06's gap, without excitons, local fields, phonons or spin–orbit coupling", "program": "dft", "known_error": "In our tests on three crystals of molecules or rare-gas atoms the refractive index was 6 to 9% too high, partly because their relaxed cells are denser than the measured ones."}, "notes": ["Local fields, which are strong in a molecule or a molecular ion, would lower the index most along its bonds, and can halve the birefringence, though they hardly changed a carbonate's.", "The onsets rest on HSE06's gap, which is too narrow in such crystals, and leave out excitons, which lower a real edge and so take back much of that error, or reverse it. In our two tests, that gap lay 0.3 and 0.4 eV above the measured edge of absorption.", "Coordinates of k are in the reciprocal axes of the conventional cell.", "The remaining notes are on the crystal's structure and ground state.", "In a crystal of molecules, the gap in r²SCAN+rVV10 was typically 35 to 45% narrower than by G₀W₀ in our tests."], "values": {"refractive_index_at_long_wavelengths": 1.72, "electronic_permittivity": 2.94, "refractive_index_at_589_nm": 1.75, "refractive_index_at_589_nm_by_polarisation": {"at 22° from a": 1.59, "at 35° from b": 1.81, "at 60° from b": 1.83}, "birefringence_at_long_wavelengths": 0.216, "birefringence_at_589_nm": 0.242, "abbe_number": 30, "onset_of_direct_absorption_at_1_per_μm_eV": 5.36, "onset_above_band_gap_eV": 0.65, "onset_of_direct_absorption_at_10_per_μm_eV": 5.54, "direct_absorption_at_589_nm_per_μm": 0, "efficiency_of_an_ideal_solar_cell_0.5_μm_thick_by_direct_absorption_percent": 0.0}, "structure": {"cell": {"a": 7.238, "b": 7.849, "c": 8.419, "alpha": 117.23, "beta": 111.87, "gamma": 94.24}, "sites": [["Al", "2i", 0.049, 0.3978, 0.1004], ["H", "2i", 0.0288, 1.0034, 0.2121], ["H", "2i", 0.1962, 0.3241, 0.5373], ["H", "2i", 0.3322, 0.7022, 0.5035], ["H", "2i", 0.4257, 0.3349, 0.8484], ["H", "2i", 0.4898, 0.022, 0.83], ["C", "2i", 0.1327, 0.0084, 0.3471], ["C", "2i", 0.1722, 0.8363, 0.3409], ["C", "2i", 0.2258, 0.1885, 0.531], ["C", "2i", 0.2999, 0.8381, 0.5119], ["C", "2i", 0.354, 0.1942, 0.705], ["C", "2i", 0.3899, 0.0189, 0.6951], ["O", "2i", 0.0802, 0.6545, 0.1557], ["Cl", "2i", 0.1563, 0.6875, 0.8097], ["Cl", "2i", 0.327, 0.3211, 0.1741]], "relaxed_in": "r²SCAN+rVV10", "starting_structure": "a measured one from the Crystallography Open Database"}, "ground_state": {"method": "r²SCAN+rVV10", "program": "dft", "energy_above_hull_meV_per_atom": 161, "magnetic_order": "none"}, "notes_on_the_results": {"notes": ["Every transition is moved up by 0.78 eV, which makes the least direct gap 4.77 eV, as in HSE06. The band gap in HSE06 is 4.71 eV, and without phonons nothing is absorbed between the two.", "The transition across r²SCAN+rVV10's least direct gap, at a point near k = (0, 0.33, −0.2), is forbidden or nearly so: its Kane energy 2|p|²/m is under 0.01 eV. The first transition at that point whose mean Kane energy is 1 eV or more lies 0.75 eV higher.", "Direct absorption that is under 1 per μm, but can still matter in a thick piece, begins at the least direct gap of 4.77 eV.", "Some polarisation reaches 1 per μm at 5.35 eV, and at 5.56 eV all of them do, a spread of 0.22 eV. The first polarisation lies at 51° from b and the last at 7° from a, 85° apart.", "Up to 12 eV, the mean ε₂, smoothed by 0.1 eV, has a peak of 6.4 at 6.1 eV."]}, "run_times": {"this_property": ["HSE06 single point with band energies (30 atoms, 3×3×3 k-mesh, bands at 8 k-points): 23 s on 16 vCPUs (AMD EPYC).", "r²SCAN+rVV10 single point with independent-particle optics (30 atoms, 4×4×4 k-mesh, 136 bands, k·p interpolation between the k-points): 37 s on 16 vCPUs (AMD EPYC).", "r²SCAN+rVV10 single point with independent-particle optics (30 atoms, 4×4×4 k-mesh, 1 k-point for the optics, 50 empty bands): 24 s on 16 vCPUs (AMD EPYC).", "Together these used 22 vCPU-minutes."]}}